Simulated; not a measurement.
{"material": "amorphous Ta₄₀La₃₆Hf₂₄ oxide", "family": "amorphous high-κ oxides", "design": {"base": "Hf", "second": "La", "second_percent": 36, "third": "Ta", "third_percent": 40, "fourth": null, "fourth_percent": 0, "nitrogen": 0}, "nominal_atomic_percent": {"Hf": 7.95, "La": 11.92, "O": 66.89, "Ta": 13.25}, "method": "One cell of this glass, which learned potentials quenched from the melt and DFT then relaxed. One cell's values scatter about the glass's. Springs kept the hot anions from pairing. So fast a quench leaves more disorder than a real glass has, and the composition may really crystallise or unmix. VASP then calculated the cells in r²SCAN+rVV10 at one k-point, without spin. A cell counts as relaxed if no force is over 0.15 eV/Å. A learned potential proposes how the ions follow a strain or a field, and directions in which it slides are pinned. That can leave one cell's modulus a fifth too high. The moduli are Voigt's averages, an upper bound. Neighbours are counted within 1.32 times the cation's usual distance to its three nearest anions, and their means are over the cations. The mean bond length averages each kind of bond's median. The formation energy is from the elements' crystals and molecules, whose runs had their own cutoff and k-meshes, with no correction. The electrons' responses are plain r²SCAN's. The spectrum is of independent electrons on a finer mesh, with the empty bands raised by HSE06's shift. Tauc's line is fitted where α is 30,000 to 200,000 per cm, and no gap is given where it ends well below the cells' lowest transitions. The index is at 633 nm, from ε∞ in a finite field, with that spectrum's dispersion.", "check_against_measurements": {"summary": "Against measurements on dense films and bulk glasses of oxides and oxynitrides, this method's mean error, and its root-mean-square error in a change, were: density 1% low and 5% (45 cases); Young's modulus 18% low and 21% (29 cases); index 1% high and 3% (34 cases); dielectric constant κ 3% low and 37% (76 cases); Tauc gap 13% low and 23% (31 cases, and 1 with no value). Over amorphous materials of all sorts, they were 1% high and 2% for 50 bond lengths, and 1% high and 13% for 53 coordination numbers. No formation energy or thermal conductivity was compared.", "properties": {"density": {"bar": "met", "least_change_taken_as_resolved": "12%"}, "Young's modulus": {"bar": "missed, with an error in a change of 21% (23% among films), against a bar of 11% and 64% for predicting no change", "least_change_taken_as_resolved": "26%"}, "refractive index": {"bar": "missed, with an error in a change of 4.1% among films, against a bar of 3.5% and 19% for predicting no change", "least_change_taken_as_resolved": "7%"}, "dielectric constant κ": {"bar": "missed, with an error in a change of 37% (45% among films), against a bar of 15% and 90% for predicting no change", "least_change_taken_as_resolved": "57%"}, "Tauc gap": {"bar": "missed, with an error in a change of 23%, against a bar of 9% and 39% for predicting no change", "least_change_taken_as_resolved": "26%"}, "mean bond length": {"bar": "missed, with an error in a change of 2.7% among films, against a bar of 2% and 22% for predicting no change", "least_change_taken_as_resolved": "4%"}, "mean coordination number": {"bar": "missed, with an error in a change of 13% (15% among films), against a bar of 10% and 69% for predicting no change", "least_change_taken_as_resolved": "17%"}}}, "known_limit": "In the comparison with measurements, five of nine films with much La or Zr had a calculated κ of 1.6 to 1.8 times the measured one, though two of LaLuO₃ had a third too little. So a rise in κ that comes from adding either may not be real.", "atoms_in_the_cell": {"Hf": 8, "La": 11, "O": 65, "Ta": 13}, "density_g_per_cm3": 7.729, "youngs_modulus_gpa": 107.617, "mean_coordination": 6.469, "mean_bond_length_angstrom": 2.217, "formation_energy_ev_per_atom": -3.504, "static_dielectric_constant": 22.542, "refractive_index": 2.089, "tauc_gap_ev": 5.053, "bulk_modulus_gpa": 104.275, "shear_modulus_gpa": 40.519, "electronic_dielectric_constant": 4.218, "hse06_gap_between_levels_at_gamma_ev": 4.72, "failures": [], "structure_from_the_learned_potential": {"cubic_cell_side_angstrom": 11.141, "positions_angstrom": {"Hf": [[8.825, 5.875, 11.017], [6.28, 2.007, 2.294], [6.191, 10.529, 8.786], [6.221, 1.218, 5.654], [3.119, 1.091, 2.706], [10.811, 8.642, 0.49], [0.711, 2.732, 8.399], [1.019, 2.836, 4.707]], "La": [[3.813, 4.341, 1.13], [8.098, 2.379, 9.623], [9.697, 0.208, 7.358], [10.999, 10.705, 3.207], [9.92, 5.146, 6.844], [7.919, 10.431, 0.739], [6.087, 7.246, 6.044], [2.213, 5.893, 6.191], [1.17, 6.129, 9.953], [0.276, 5.382, 2.532], [2.87, 0.5, 6.353]], "O": [[4.83, 1.621, 7.052], [10.058, 8.942, 7.834], [10.642, 10.622, 0.527], [0.101, 7.076, 6.149], [7.858, 6.555, 1.485], [6.239, 11.131, 2.514], [9.237, 0.797, 2.517], [1.904, 5.302, 0.8], [7.357, 0.66, 7.193], [7.108, 8.947, 7.919], [10.683, 6.644, 0.622], [2.69, 3.329, 3.237], [9.831, 6.262, 9.162], [1.507, 0.929, 1.534], [5.43, 3.884, 3.021], [1.075, 4.715, 8.012], [9.749, 6.645, 3.68], [7.417, 4.441, 10.478], [2.734, 2.057, 8.322], [5.894, 9.482, 10.516], [6.1, 8.621, 1.829], [1.712, 0.895, 4.231], [2.079, 10.861, 10.194], [7.519, 1.811, 0.78], [4.096, 10.139, 8.214], [5.961, 3.49, 5.582], [9.058, 8.448, 10.505], [0.487, 1.914, 6.443], [7.247, 1.908, 4.126], [1.979, 7.871, 7.777], [5.426, 1.213, 9.689], [4.414, 8.191, 4.23], [4.276, 5.492, 5.119], [0.511, 4.695, 5.043], [7.944, 11.114, 9.636], [8.824, 3.787, 5.329], [3.583, 7.88, 1.601], [0.977, 8.463, 10.172], [7.167, 8.641, 4.221], [10.021, 1.867, 0.113], [7.918, 3.622, 2.518], [3.665, 10.275, 2.962], [1.823, 9.057, 4.984], [9.744, 4.319, 0.836], [1.014, 8.797, 2.224], [4.473, 1.632, 4.312], [9.246, 8.913, 2.203], [5.557, 10.506, 5.246], [10.536, 10.091, 5.511], [7.188, 5.967, 4.286], [1.231, 2.679, 10.394], [5.199, 6.179, 7.965], [3.609, 8.192, 10.088], [6.162, 3.61, 8.384], [2.11, 6.604, 3.688], [7.266, 6.757, 9.652], [4.243, 4.099, 9.883], [8.219, 6.763, 7.052], [4.425, 1.974, 1.43], [11.057, 0.865, 9.058], [10.879, 2.919, 3.005], [2.763, 3.314, 5.811], [5.19, 6.175, 11.139], [1.386, 10.283, 7.559], [9.843, 3.15, 8.255]], "Ta": [[4.95, 8.03, 0.32], [4.226, 3.7, 4.615], [7.369, 4.065, 4.307], [8.27, 7.462, 3.044], [9.431, 2.553, 1.756], [8.611, 7.867, 8.592], [2.602, 8.308, 3.269], [0.68, 0.914, 10.883], [2.497, 9.385, 9.043], [5.915, 5.296, 9.425], [0.523, 8.834, 6.467], [4.54, 2.498, 8.745], [5.555, 9.609, 3.526]]}}, "structure_relaxed_by_dft": {"cubic_cell_side_angstrom": 11.09, "positions_angstrom": {"Hf": [[8.767, 5.879, 10.967], [6.254, 2.017, 2.266], [6.154, 10.485, 8.762], [6.205, 1.232, 5.631], [3.116, 1.082, 2.686], [10.782, 8.583, 0.521], [0.71, 2.702, 8.355], [1.003, 2.809, 4.687]], "La": [[3.791, 4.329, 1.151], [8.02, 2.366, 9.519], [9.658, 0.21, 7.314], [10.944, 10.658, 3.187], [9.87, 5.125, 6.802], [7.92, 10.399, 0.733], [6.039, 7.26, 6.042], [2.215, 5.875, 6.182], [1.157, 6.055, 9.916], [0.272, 5.36, 2.553], [2.868, 0.448, 6.302]], "O": [[4.801, 1.598, 7.016], [10.003, 8.893, 7.789], [10.596, 10.561, 0.512], [0.089, 7.035, 6.107], [7.781, 6.494, 1.489], [6.212, 0.009, 2.488], [9.183, 0.785, 2.493], [1.892, 5.283, 0.827], [7.346, 0.736, 7.182], [7.068, 8.927, 7.855], [10.637, 6.591, 0.61], [2.672, 3.321, 3.236], [9.76, 6.232, 9.106], [1.492, 0.919, 1.54], [5.418, 3.882, 3.014], [1.07, 4.682, 7.97], [9.678, 6.607, 3.676], [7.391, 4.453, 10.345], [2.697, 1.992, 8.265], [5.882, 9.471, 10.49], [6.139, 8.56, 1.86], [1.718, 0.888, 4.212], [2.104, 10.793, 10.168], [7.5, 1.85, 0.749], [4.094, 10.071, 8.169], [5.939, 3.465, 5.565], [9.015, 8.373, 10.476], [0.457, 1.877, 6.405], [7.216, 1.921, 4.089], [1.97, 7.81, 7.732], [5.422, 1.214, 9.654], [4.407, 8.152, 4.22], [4.272, 5.467, 5.12], [0.511, 4.672, 5.025], [7.938, 11.048, 9.575], [8.796, 3.793, 5.273], [3.608, 7.867, 1.599], [1.001, 8.399, 10.138], [7.164, 8.653, 4.24], [9.988, 1.849, 0.084], [7.898, 3.637, 2.494], [3.659, 10.228, 2.948], [1.831, 9.029, 4.968], [9.682, 4.296, 0.795], [1.022, 8.751, 2.21], [4.463, 1.625, 4.279], [9.223, 8.861, 2.188], [5.526, 10.469, 5.242], [10.485, 10.057, 5.47], [7.113, 5.981, 4.253], [1.24, 2.679, 10.344], [5.109, 6.189, 7.932], [3.648, 8.118, 10.036], [6.083, 3.611, 8.315], [2.121, 6.553, 3.672], [7.161, 6.796, 9.649], [4.178, 4.088, 9.835], [8.128, 6.698, 7.049], [4.404, 1.975, 1.401], [11.034, 0.834, 9.007], [10.829, 2.902, 2.989], [2.744, 3.281, 5.809], [5.158, 6.099, 0.034], [1.385, 10.216, 7.547], [9.79, 3.116, 8.197]], "Ta": [[4.981, 7.972, 0.321], [4.195, 3.674, 4.61], [7.323, 4.073, 4.268], [8.194, 7.431, 3.042], [9.389, 2.556, 1.717], [8.548, 7.832, 8.565], [2.611, 8.27, 3.268], [0.684, 0.9, 10.832], [2.499, 9.314, 9.022], [5.843, 5.281, 9.377], [0.504, 8.793, 6.446], [4.491, 2.474, 8.702], [5.55, 9.585, 3.509]]}}, "run_times": ["melt and quench on the learned potential PET-MAD-S 1.6 (with VASP's single points, to correct its pressure), 6 runs (97 to 103 atoms): 6,123 to 11,143 s each on 4 vCPUs (AMD EPYC).", "r²SCAN+rVV10 relaxation in VASP, 6 runs (97 to 103 atoms): 510 to 6,084 s each on 16 vCPUs (AMD EPYC).", "r²SCAN response to a field in VASP, 4 runs (97 to 103 atoms): 1,760 to 4,376 s each on 16 vCPUs (AMD EPYC).", "r²SCAN+rVV10 force constants in VASP, 4 runs (97 to 103 atoms): 652 to 1,255 s each on 16 vCPUs (AMD EPYC, Intel Xeon).", "r²SCAN+rVV10 elastic constants in VASP, 5 runs (97 to 103 atoms): 1,685 to 2,225 s each on 16 vCPUs (AMD EPYC, Intel Xeon).", "HSE06 levels in VASP, 4 runs (97 to 103 atoms): 532 to 574 s each on 16 vCPUs (AMD EPYC).", "r²SCAN optical spectrum in VASP, 4 runs (97 to 103 atoms): 1,161 to 1,778 s each on 16 vCPUs (AMD EPYC).", "r²SCAN+rVV10 elastic constants in VASP, with no result: 2,021 s on 16 vCPUs (AMD EPYC)."]}